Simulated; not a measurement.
{"formula": "Rb", "space_group": "Im-3m", "property": "the elastic constants, and the bulk, shear and Young's moduli", "method": {"name": "small strains, starting from the crystal as relaxed in LDA", "program": "our DFT code", "run_in": "LDA", "as_run": ["Our DFT code strained the relaxed crystal, in LDA."], "by_quantity": ["elastic constant C₁₁, elastic constant C₁₂, elastic constant C₁₃, elastic constant C₃₃, elastic constant C₄₄, elastic constant C₆₆: LDA; from a calculation that gave no moduli"], "in_general": "The cell is strained slightly along each independent direction, its atoms are relaxed, and the elastic constants are read from the stresses, in the ground state's own method and magnetic order. The moduli are Hill's means for a dense polycrystal at 0 K. They say how a perfect crystal gives at first, and nothing of when it yields or breaks. Our DFT code, VASP or ABINIT gives the forces and stresses, and our own scripts fit the constants to them. Outside our DFT code they also relax the atoms, and they correct VASP's stress for its cutoff."}, "notes": ["Our DFT code strained the relaxed crystal, in LDA."], "caution": "Some of these results are doubtful; see the notes after them.", "values": {"bulk_modulus_in_GPa": null, "shear_modulus_in_GPa": null, "Young's_modulus_in_GPa": null}, "structure": {"cell": {"a": 5.377}, "sites": [["Rb", "2a", 0, 0, 0]], "relaxed_in": "LDA", "starting_structure": "a measured one from the Crystallography Open Database"}, "notes_on_the_results": {"notes": ["Elastic constants in GPa (atoms relaxed under strains of about 2%): C₁₁ = 3.9, C₁₂ = 3.4, C₄₄ = 2.4.", "Hill's mean would give a bulk modulus of 3.6 GPa and a shear modulus of 1.0 GPa. Those may be far off, and don't count as results, since a strain in the proportions ε₁ = ε₂ = −0.5, ε₃ = 1 costs too little to tell whether the crystal is mechanically stable."]}, "run_times": {"this_calculation": ["Our DFT code, LDA relaxation in a fixed cell for the elastic constants, 2 runs (1 atom, 18×18×18 k-mesh, 1 step): 5 to 6 s each on 4 vCPUs (AMD EPYC)."]}}